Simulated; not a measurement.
{"formula": "MnPt5", "space_group": "C2/m", "property": "orbital make-up of the electronic states", "method": {"name": "r²SCAN, with Löwdin's projections of the states", "program": "our DFT code", "known_error": "In our tests on 61 crystals, our DFT code and VASP agreed within 0.05 eV on a centre and 1 point on a share nine times in ten, but another choice of orbitals often changes a share by 10 to 60% of itself, and typically moves a centre by 0.1 eV, or by 0.3 for an early metal's d and 0.7 for a metal's p."}, "notes": ["Our DFT code projects the states on free atoms' orbitals, made orthogonal by Löwdin's method, and our own script averages over energy, so counts and shares are approximate.", "A shell's centre is the mean energy of the middle 80% of its filled states, over all its element's atoms, and its marks are the means around their 10% and 90% points. Its count includes its share of the bonds, so a formally empty shell has one too.", "Energies are from the Fermi level, and states are counted down to −12 eV. A shell may have gaps between its marks, so its centre is a mean and needn't be a level. Weight in a distant band can pull a mark far out, and the centre too.", "Densities of states are of both spins, and are converged to about 5%, except beside narrow peaks and in dips. Those at the Fermi level are averaged over about 0.1 eV, so beside a steep edge they take in its tail.", "The rest of the states lies in shells that aren't named, such as most elements' outer s, or in no orbital, as between the atoms. Most metals' empty p shells aren't projected on, so their neighbours' counts and shares take in part of that weight.", "These states are calculated without spin–orbit coupling, which would split Pt 5d.", "The remaining notes are on the crystal's structure and ground state.", "r²SCAN can give a metal moments that are too large, or that the real one lacks, and can choose the wrong order."], "structure": {"cell": {"a": 12.165, "b": 2.778, "c": 5.522, "beta": 103.48}, "sites": [["Mn", "2a", 0, 0, 0], ["Pt", "2c", 0, 0, 0.5], ["Pt", "4i", 0.3336, 0, 0.1668], ["Pt", "4i", 0.3398, 0, 0.6731]], "relaxed_in": "r²SCAN", "starting_structure": "a calculated one from the Alexandria database"}, "values": {"filled_shells": {"Mn 3d": {"electrons_per_atom": 5.5, "centre_eV": -3.02, "lower_mark_eV": -5.2, "upper_mark_eV": -1.0}, "Pt 5d": {"electrons_per_atom": 9.0, "centre_eV": -3.41, "lower_mark_eV": -6.0, "upper_mark_eV": -0.8}}, "states_at_the_fermi_level_per_eV_per_atom": 1.07, "mean_states_per_eV_per_atom_in_ranges_from_the_fermi_level": {"−1.5 to 0 eV": 1.17, "−0.3 to 0 eV": 1.09, "0 to 0.3 eV": 0.8, "0 to 1.5 eV": 0.47}, "shares_at_the_fermi_level_percent": {"Pt 5d": 89, "Mn 3d": 4, "the rest": 7}, "states_at_the_fermi_level_per_eV_per_atom_of_its_element": {"Mn 3d": 0.24, "Pt 5d": 1.15}}, "ground_state": {"method": "r²SCAN", "program": "our DFT code", "energy_above_hull_meV_per_atom": 41, "magnetic_order": "antiferromagnetic"}, "notes_on_the_results": {"notes": ["Within 1.5 eV of the Fermi level the density of states, per eV and atom and averaged over about 0.1 eV, is highest (1.34) at −1.05 eV. Within 1.5 eV of the Fermi level it is lowest (0.35) at +1.35 eV.", "The remaining notes are on the crystal's structure and ground state.", "The crystal lies 41 meV per atom above another structure of this formula, one from Alexandria in space group Cmmm."]}, "run_times": {"this_property": ["Our DFT code, r²SCAN single point with density of states (12 atoms, 336 k-points, 1,848-point k-mesh for the density of states, spin-polarised): 3.4 min on 16 vCPUs (AMD EPYC)."]}}